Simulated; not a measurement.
{"formula": "CdSbS2Cl", "space_group": "Pnma", "property": "point defect", "of": {"defect": "Sb vacancy"}, "method": {"name": "HSE06 supercell at one k-point, with the atoms held where r²SCAN left them after a search in PBEsol, and corrected for its size", "program": "VASP 6.6.1, with our DFT code for the band gap and the permittivities, and pydefect 0.10.1 for the correction"}, "notes": ["Charges from +3 to −3 were calculated, in a supercell of 60 atoms whose images lie 9.7 Å apart. There, at one mean-value k-point, away from Γ, VASP relaxed 50 defect structures with PBEsol, and then, with r²SCAN, the best at each charge that the defect held. A relaxation stops, often at its first step in the second functional, once it is predicted to gain under 4 meV more in the first or 8 meV in the second, and that gain is counted. One that runs out of steps may have up to 50 meV left. The size correction (after Kumagai and Oba) uses a static permittivity of 14 to 63 by axis.", "The remaining notes are on the crystal's structure and ground state.", "The gap in r²SCAN is typically 20 to 30% too narrow, by our tests."], "caution": "Some of these results are doubtful; see the notes after them.", "structure": {"cell": {"a": 9.689, "b": 3.923, "c": 12.589}, "sites": [["Cd", "4c", -0.0029, 0.25, 0.2321], ["Sb", "4c", 0.316, 0.25, 0.9654], ["S", "4c", 0.0516, 0.25, 0.6104], ["S", "4c", 0.2392, 0.25, 0.3324], ["Cl", "4c", 0.431, 0.25, 0.6084]], "relaxed_in": "r²SCAN", "starting_structure": "a measured one from the Crystallography Open Database"}, "values": {"host_band_gap_eV": 2.41, "stable_charges": [3, 1, -1, -3], "transition_levels": [{"charges": "+3/+1", "above_valence_band_eV": 0.42, "below_conduction_band_eV": 1.99}, {"charges": "+1/-1", "above_valence_band_eV": 1.16, "below_conduction_band_eV": 1.25}, {"charges": "-1/-3", "above_valence_band_eV": 1.18, "below_conduction_band_eV": 1.23}]}, "ground_state": {"method": "r²SCAN", "program": "our DFT code", "energy_above_hull_meV_per_atom": 0, "magnetic_order": "none"}, "notes_on_the_results": {"notes": ["VASP then ran HSE06 on eight of the defect's structures and on the perfect cell, with the atoms held. Those are the states that were stable in r²SCAN or might become so, and the hybrid hasn't tested any other charge. The valence-band top is the perfect cell's highest level, moved by r²SCAN's step from its k-point to the true top, and the gap of 2.4 eV is HSE06's by our DFT code. These values leave out spin–orbit coupling, which narrows the ground state's gap by 0.06 eV.", "As the Fermi level rises through the gap, the defect's charge goes from +3 to +1, then −1, then −3. (+3/+1) lies 0.42 eV above the valence-band top and 1.99 eV below the conduction-band bottom. It takes more than one electron at once (negative U), and there the charge +2 lies 0.18 eV higher. (+1/−1) lies 1.16 eV above the valence-band top and 1.25 eV below the conduction-band bottom. It takes more than one electron at once (negative U), and there the charge 0 lies 0.70 eV higher. (−1/−3) lies 1.18 eV above the valence-band top and 1.23 eV below the conduction-band bottom. It takes more than one electron at once (negative U), and there the charge −2 lies 0.52 eV higher.", "Counting from the valence-band top, the study from r²SCAN's energies, in the same gap, has (+3/+1) at 0.35 eV; (+1/−1) at 1.08 eV; (−1/−3) at 1.08 eV.", "At a charge of −3, its 5 nearest S (at first 2.47 to 2.97 Å away) move about 0.05 Å outwards. At a charge of −1, its 5 nearest S (at first 2.47 to 2.97 Å away) move by up to 0.2 Å outwards and 0.6 Å inwards, and two S have formed a bond of 2.08 Å. At a charge of +1, one S atom nearby moves 2.4 Å, into the empty site, and then has 2 S at 2.07 Å. At a charge of +3, one S atom nearby moves 3.2 Å, into the empty site, and then has 3 S at 2.02 to 2.12 Å.", "At a charge of +3 at least one starting structure didn't settle, or rearranged the whole cell, and is left out. At a charge of −1 or above, the vacancy's holes can bond the anions around it in many ways. So further starting structures brought those anions together, or moved one towards the empty site. The most promising new structures, if any, were also relaxed in r²SCAN, and count where it finds them clearly lower. A still lower one isn't ruled out.", "At a charge of +3 it has in effect become S on Sb's site beside a vacancy of S. No barrier to that change was calculated, so a plain vacancy may persist, with other levels. Only the nearest neighbours are listed, so longer bonds may be left out.", "HSE06 often makes so wide a gap too narrow, by a few tenths of an eV or, in the widest, by over 2 eV, so levels may lie further from one edge or both than is given, and one just inside the true gap may be missed."], "on_the_method": {"known_error": "This sort of defect wasn't checked systematically, but donors' levels deeper than 0.1 eV were 0.3 eV from measured ones on average, and anion vacancies' 0.5 eV."}}, "run_times": {"this_property": ["Our DFT code, r²SCAN single point, 2 runs (20 atoms): 15 s (20 k-points) and 27 s (84 k-points) on 4 vCPUs (AMD EPYC).", "Our DFT code, HSE06 single point with band energies (20 atoms, 24 k-points, bands at 3 k-points): 2.1 min on 32 vCPUs (AMD EPYC).", "Our DFT code, r²SCAN single point with band energies (20 atoms, 48 k-points, bands at 4 k-points): 20 s on 4 vCPUs (AMD EPYC).", "Our DFT code, r²SCAN DFPT Γ-point phonons, permittivity and Born charges with their ground state (20 atoms, 40 k-points, further k-points of its own for the field's response): 2.2 min on 16 vCPUs (AMD EPYC).", "pydefect, finite-size charge corrections, 68 runs: 2 to 13 s each on 4 vCPUs (AMD EPYC), summing to 3.7 min.", "Its runs, timed or not, include those on the perfect crystal, and the semilocal search for the defect's structures."]}}